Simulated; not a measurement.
{"formula": "Sc4PdAu3", "space_group": "Pmmm", "property": "orbital make-up of the electronic states", "method": {"name": "r²SCAN, with Löwdin's projections of the states", "program": "our DFT code", "known_error": "In our tests on 61 crystals, our DFT code and VASP agreed within 0.05 eV on a centre and 1 point on a share nine times in ten, but another choice of orbitals often changes a share by 10 to 60% of itself, and typically moves a centre by 0.1 eV, or by 0.3 for an early metal's d and 0.7 for a metal's p."}, "notes": ["Our DFT code projects the states on free atoms' orbitals, made orthogonal by Löwdin's method, and our own script averages over energy, so counts and shares are approximate.", "A shell's centre is the mean energy of the middle 80% of its filled states, over all its element's atoms, and its marks are the means around their 10% and 90% points. Its count includes its share of the bonds, so a formally empty shell has one too.", "Energies are from the Fermi level, and states are counted down to −12 eV, or −17 for Sc 3d. A shell may have gaps between its marks, so its centre is a mean and needn't be a level. Weight in a distant band can pull a mark far out, and the centre too.", "Densities of states are of both spins, and are converged to about 5%, except beside narrow peaks and in dips. Those at the Fermi level are averaged over about 0.1 eV, so beside a steep edge they take in its tail.", "The rest of the states lies in shells that aren't named, such as most elements' outer s, or in no orbital, as between the atoms. Most metals' empty p shells aren't projected on, so their neighbours' counts and shares take in part of that weight.", "The d shell of Sc is wide enough to take in part of the neighbours' states, so its weight in the filled states and at the Fermi level can be too high.", "These states are calculated without spin–orbit coupling, which would split Au 5d."], "values": {"filled_shells": {"Sc 3d": {"electrons_per_atom": 1.8, "centre_eV": -2.43, "lower_mark_eV": -5.7, "upper_mark_eV": -0.3}, "Pd 4d": {"electrons_per_atom": 9.3, "centre_eV": -3.47, "lower_mark_eV": -4.5, "upper_mark_eV": -2.5}, "Au 5d": {"electrons_per_atom": 9.6, "centre_eV": -5.28, "lower_mark_eV": -6.0, "upper_mark_eV": -4.1}}, "states_at_the_fermi_level_per_eV_per_atom": 0.62, "mean_states_per_eV_per_atom_in_ranges_from_the_fermi_level": {"−1.5 to 0 eV": 0.53, "−0.3 to 0 eV": 0.63, "0 to 0.3 eV": 0.68, "0 to 1.5 eV": 1.14}, "shares_at_the_fermi_level_percent": {"Sc 3d": 62, "Au 5d": 6, "Pd 4d": 4, "the rest": 28}, "states_at_the_fermi_level_per_eV_per_atom_of_its_element": {"Sc 3d": 0.77, "Pd 4d": 0.21, "Au 5d": 0.098}}, "structure": {"cell": {"a": 3.369, "b": 4.755, "c": 9.491}, "sites": [["Sc", "1a", 0, 0, 0], ["Sc", "1c", 0, 0, 0.5], ["Sc", "2r", 0, 0.5, 0.2446], ["Pd", "1f", 0.5, 0.5, 0], ["Au", "1h", 0.5, 0.5, 0.5], ["Au", "2s", 0.5, 0, 0.247]], "relaxed_in": "r²SCAN", "starting_structure": "a calculated one from the Alexandria database"}, "ground_state": {"method": "r²SCAN", "program": "our DFT code", "energy_above_hull_meV_per_atom": 7, "magnetic_order": "none"}, "notes_on_the_results": {"notes": ["Within 1.5 eV of the Fermi level the density of states, per eV and atom and averaged over about 0.1 eV, is highest (1.76) at +0.75 eV. Within 1.5 eV of the Fermi level it is lowest (0.25) at the lower end of that range."]}, "run_times": {"this_property": ["Our DFT code, r²SCAN single point with density of states (8 atoms, 352 k-points, 1,862-point k-mesh for the density of states): 21 s on 16 vCPUs (AMD EPYC)."]}}